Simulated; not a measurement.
{"material": "amorphous Si₀.₈Ti₀.₂O₁.₇₁N₀.₁₉ on 4H-SiC", "family": "amorphous insulators on GaN and silicon carbide", "design": {"channel": "4H-SiC", "host": "Si", "guest": "Ti", "share": 0.2, "nitrogen": 0.1}, "what": "band alignment of amorphous Si₀.₈Ti₀.₂O₁.₇₁N₀.₁₉ on 4H-SiC(0001)", "method": "The line-up is the mean of 10 stacks in r²SCAN, and the insulator's edges are the median of 6 vibrating cells in dielectric-dependent PBE0. All were quenched with the learned potential PET-MAD. The channel's edges are HSE06's, with spin–orbit coupling. The code is our DFT code, but for the channel's lattice and spin–orbit shift and the permittivity, which are VASP's. The interfaces are abrupt, with no interlayer. A stack has a gap if r²SCAN gives it over 0.3 eV at its one k-point. The others are averaged in, and the barriers are unsound if they are the majority. The optical permittivity is from r²SCAN in VASP.", "check_against_measurements": {"summary": "Barriers for holes were compared with 18 photoemission values from three groups, mostly of simple oxides on GaN. A change of insulator within one group's values was 0.63 eV off, against 1.03 eV for predicting no change, but among the metal oxides alone it was hardly better than predicting no change. Barriers for electrons failed the same check (1.6 eV off, no better than no change), and oxynitrides, the interface's own dipole and the other properties are unchecked.", "properties": {"barrier for holes": {"bar": "missed, with an error in a change of 0.63 eV, where 0.5 was allowed and predicting no change gives 1.03", "least_change_taken_as_resolved": "0.65 eV"}}, "failed": {"barrier for electrons": "an error in a change of 1.63 eV, against a bar of 0.50 and 1.60 for predicting no change"}}, "known_limit": "Against 12 measured cases on GaN and SiC, ten of this method's conduction edges were within about 0.8 eV, as often high as low. MgO's was about 3 eV too low, and that of an oxide of Al and Ti 1.5 eV too high. So a change in the barrier for electrons between insulators was no better than predicting none.", "caveats": ["By our own rule, a cell is partly crystallised if its cations' strongest Bragg peak is over half a perfect crystal's. Glassy ones have 0.15 to 0.4 of it, and some lie between.", "The hybrid's gaps of these glasses can miss those of real films by about 2 eV either way. Silica's is 9.9 eV against a measured 8.9 (Afanas'ev and Stesmans, 2000), and MgO's barriers on GaN are 2.3 eV for holes and 0.1 for electrons, against a measured 1.2 and 2.8 (Supardan and colleagues, 2019)."], "against_photoemission": "This very pair wasn't compared. In the check's SiO₂ on 4H-SiC, the insulator's conduction edge over the channel's valence edge is 0.13 eV above one group's measured value, and the barrier for holes is 0.88 eV above one group's measured value. Nitrogen moves the valence edge, and this design may miss by another amount.", "percent_of_stacks_with_a_gap": 100.0, "channel_gap_ev": 3.137, "values": {"electron_barrier_ev": 1.356, "hole_barrier_ev": 2.382, "insulator_gap_ev": 6.875, "density_g_cm3": 2.42, "optical_permittivity": 2.64}, "standard_errors_of_sampling": {"electron_barrier_ev": 0.15, "hole_barrier_ev": 0.203, "insulator_gap_ev": 0.16, "density_g_cm3": 0.058, "optical_permittivity": 0.041}, "partly_crystallised_but_counted_with_the_rest": {"stacks": "0 of 10", "cells_of_the_glass": "0 of 6"}, "definitions": "The barrier for holes is the channel's valence edge less the insulator's, and that for electrons is the insulator's conduction edge less the channel's. By our own rule, the glass's valence edge passes over one filled level for every 20 anions, which in oxides usually puts it 0.2 to 0.7 eV under the highest, and with nitrogen can put it further. Its conduction edge passes over up to as many empty levels that are spread over fewer than ten atoms.", "run_times": ["r²SCAN and HSE06 on the channel's crystal in our DFT code (8 atoms): 8 s on 16 vCPUs (Intel Xeon).", "melt, quench and vibrations of the glass with PET-MAD, 6 runs (116 atoms): 2,561 to 2,648 s each on 4 vCPUs (AMD EPYC).", "r²SCAN relaxation of the glass in our DFT code, 6 runs (116 atoms): 139 to 370 s each on 16 vCPUs (Intel Xeon).", "levels of the glass in our DFT code, once with HSE06 and twice with dielectric-dependent PBE0, 6 runs (116 atoms): 276 to 743 s each on 16 vCPUs (Intel Xeon).", "melt and quench of the insulator on the channel with PET-MAD, 10 runs (281 atoms): 1,237 to 2,406 s each on 16 vCPUs (AMD EPYC).", "r²SCAN relaxation of the stack in our DFT code, 10 runs (377 atoms): 210 to 534 s each on 16 vCPUs (Intel Xeon)."]}